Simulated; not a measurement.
{"material": "amorphous Ta₅₇La₄₃ oxide", "nominal_atomic_percent": {"La": 14.01, "O": 67.43, "Ta": 18.57}, "how_its_cells_were_made": "The learned potential PET-MAD-S 1.6 cooled 6 melts of about 98 atoms (starting temperature 4300 to 4500 K) at 95 to 99 K/ps, with its pressure corrected to DFT's, to 45% of their starting temperature, and then to 300 K in a few ps. VASP, in r²SCAN+rVV10 without spin, then relaxed each glass's atoms and volume at 0 K. Springs kept the hot anions from pairing. So fast a quench leaves more disorder than a real glass has, and the composition may really crystallise or unmix.", "cells": 6, "density": {"method": "The volume that VASP's r²SCAN+rVV10 gave after the learned potential's quench.", "known_error": "It was 4% from the measured density (root mean square) in 45 oxide glasses and dense films.", "g_per_cm3": 7.25}, "thermal_conductivity": {"method": "Calculated by the harmonic theory of Allen and Feldman, in r²SCAN+rVV10 without spin, by our plane-wave PAW DFT code. That relaxed each cell's atoms again at its volume, to 0.003 eV/Å, and found its force constants by perturbation theory, at 500 eV and Γ. They were interpolated to 4×4×4 wavevectors, with the long-ranged forces of the Born charges. A mode's diffusivity sums its couplings to the others by the heat flux, and we gave that sum's delta function a Gaussian's standard deviation of 0.99 to 1 meV, which is four spacings of the lower half of the modes. The modes have Bose–Einstein statistics, and the structure is frozen at every temperature. Anharmonicity, the long free paths of sound waves, any electrons' heat and a film's interfaces are left out.", "known_error": "It usually reads low, and it failed its check on films. For about 55 bulk oxide glasses at room temperature, it gave a median 0.8 of the measured value, and 0.65 to 1.1 for eight in ten. About a quarter of those were measured as diffusivities, which we multiplied by our own heat capacities. For 19 oxide and nitride films the median was 0.8 too, but that range was 0.5 to 1.6, and it predicted the changes between one laboratory's films no better than assuming none. In–Zn and In–Ga–Zn oxides read 0.45 to 0.75, and no oxide of Hf or Zr could be checked. Other temperatures are nearly unchecked, and the cold values can be much lower still, as Si₃N₄'s was at 100 K.", "numerical_tests": "In tests on three to fourteen oxide cells each, other k-points, a higher cutoff or HSE06 moved the value at 300 K by under 2%. Twice the atoms moved Al₂O₃'s by 2%, and SiO₂'s by −1 ± 8%. VASP's force constants, with our own sum, agreed within 3% in two cells.", "cautions": ["Some of these results are doubtful; see the notes after them."], "at_300_k_w_per_m_k": 0.665, "its_standard_error_over_the_cells": 0.01, "by_cell_at_300_k_w_per_m_k": {"1": 0.638, "2": 0.686, "3": 0.653, "4": 0.637, "5": 0.663, "6": 0.714}, "thermal_diffusivity_at_300_k_mm2_per_s": 0.304, "by_temperature_w_per_m_k": {"100 K": 0.368, "150 K": 0.481, "200 K": 0.563, "250 K": 0.622, "300 K": 0.665, "400 K": 0.719, "500 K": 0.75, "600 K": 0.768}, "notes_on_the_results": {"cautions": ["In cells 2, 3, 4 and 6, some interpolated modes away from Γ are imaginary, and are left out."]}}, "minimum_thermal_conductivity": {"method": "Cahill and Pohl's formula, for comparison, with the speeds of sound from Voigt's averages of VASP's r²SCAN+rVV10 elastic constants. For those a learned potential proposed how the ions follow a strain.", "known_error": "For about 75 oxides and nitrides, the value at 300 K was a median 1.0 times the measured one, and 0.7 to 1.6 for eight in ten. Such cells' Young's moduli average about a fifth under the measured ones, so the speeds are probably a tenth low.", "longitudinal_and_transverse_speeds_km_per_s": [4.07, 2.06], "at_300_k_w_per_m_k": 0.71, "at_high_temperature_w_per_m_k": 0.76}, "thermodynamics": {"method": "Our harmonic sums over the same r²SCAN+rVV10 modes of our DFT code, at constant volume.", "known_error": "They weren't checked against measurements. They leave out anharmonicity, expansion, the glass transition and the configurational entropy.", "heat_capacity_j_per_g_k": {"100 K": 0.142, "150 K": 0.201, "200 K": 0.245, "250 K": 0.278, "300 K": 0.302, "400 K": 0.333, "500 K": 0.351, "600 K": 0.362}, "vibrational_entropy_at_300_k_j_per_k_and_mole_of_atoms": 22.6, "zero_point_energy_mev_per_atom": 64.3}, "vibrations": {"method": "Our sums over the same harmonic r²SCAN+rVV10 modes and Allen–Feldman diffusivities of our DFT code, with the cells pooled. A participation ratio is 1 where all atoms share a mode's energy equally.", "known_error": "They weren't checked against measurements. In four cells of various glasses, VASP's wavenumbers agreed within about 5 cm⁻¹ (root mean square). So small a cell describes the lowest band poorly, and overstates a localised mode's participation ratio.", "columns": ["per cent of the modes", "their mean diffusivity in mm²/s", "per cent of the conductivity at 300 K", "their mean participation ratio at Γ", "per cent of the infrared intensity at Γ, by the Born charges of every cell"], "by_wavenumber_per_cm": {"0 to 50": [3.3, 0.663, 9.3, 0.21, 0.2], "50 to 100": [10.5, 0.43, 18.9, 0.26, 1.4], "100 to 150": [10.9, 0.347, 15.7, 0.3, 3.4], "150 to 200": [9.8, 0.263, 10.4, 0.37, 5.7], "200 to 250": [8.1, 0.217, 6.8, 0.36, 5.0], "250 to 300": [7.5, 0.236, 6.6, 0.35, 9.5], "300 to 350": [7.3, 0.272, 6.9, 0.34, 11.9], "350 to 400": [6.9, 0.273, 6.2, 0.32, 10.2], "400 to 450": [5.5, 0.267, 4.5, 0.28, 7.8], "450 to 500": [4.6, 0.242, 3.2, 0.22, 4.8], "500 to 550": [4.3, 0.219, 2.4, 0.19, 6.6], "550 to 600": [3.6, 0.242, 2.0, 0.18, 7.7], "600 to 650": [4.5, 0.252, 2.4, 0.2, 9.5], "650 to 700": [3.5, 0.305, 2.0, 0.21, 6.7], "700 to 750": [2.4, 0.327, 1.3, 0.19, 4.5], "750 to 800": [2.2, 0.225, 0.7, 0.16, 1.5], "800 to 850": [2.5, 0.111, 0.4, 0.13, 1.5], "850 to 900": [1.7, 0.076, 0.1, 0.08, 1.3], "900 to 950": [0.7, 0.04, 0.0, 0.05, 0.6], "950 to 1000": [0.1, 0.016, 0.0, 0.02, 0.1]}}, "dielectric_response": {"method": "Perturbation theory in r²SCAN+rVV10 by our DFT code, on a shifted 2×2×2 mesh, with the ions' part from the harmonic modes at Γ. One soft mode can dominate that part in a cell, so these are medians over every cell.", "known_error": "These weren't themselves checked against measurements. In 356 oxide cells both constants were a median 2% above those of a method in VASP, whose static constant erred by about 25% against measured oxides. That one was 1.6 to 1.8 times too high for five of nine films with much La or Zr, and only 0.4 to 0.6 of the four highest measured constants, those of Nb₂O₅, SrTa₂O₆, LaLuO₃ and a bismuth borate.", "electronic_dielectric_constant": 4.15, "static_dielectric_constant": 22.4, "mean_born_charges_e": {"La": 4.35, "O": -2.44, "Ta": 5.57}}, "run_times": ["r²SCAN+rVV10 relaxation, perturbation theory with a field and Allen–Feldman sums in our DFT code, 6 runs (98 to 99 atoms): 444 to 806 s each on 16 vCPUs (AMD EPYC)."]}